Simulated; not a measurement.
{"material": "Sc₃Si₅ on AlGaSb₂(001)", "family": "semiconductors under one contact", "design": {"semiconductor": "AlGaSb2", "face": "(001)", "contact": "Sc3Si5"}, "name": "Sc₃Si₅ on AlGaSb₂(001)", "semiconductor": "AlGaSb2", "semiconductor_face": "(001)", "contact": "Sc3Si5", "contact_structure": "AlB₂ type with ordered vacancies", "contact_space_group": "P-62m", "spin": "none, so any magnetic order is left out", "terminating_element": null, "segregated_element": null, "method": "Periodic cells of alternating semiconductor and contact, each with two interfaces and its own orientation of the contact, which takes the strain. The learned potential PET-MAD chose each cell's endings and arrangement. Our DFT code then relaxed all but the semiconductor's middle in r²SCAN (PAW, 480 eV). A barrier joins r²SCAN's Fermi level to the bulk's HSE06 band edges through the electrostatic potential in that middle, with spin–orbit coupling in the valence edge. It and the interface energy are means of the cell's two interfaces. The interface energy is against the bulk semiconductor and the strained contact, whose strain energy is the learned potential's, at the chemical potentials given, which are in the middle of any range that is left free, and against the pure element for any added atoms. That with no reservoir has each cell at the potentials that favour it least, of those that the two crystals allow with the difference between the two mixed elements held as given. A relaxation has settled once its forces are under 0.12 eV/Å and the next step promises under 0.03 eV, or once they are under 0.35 eV/Å and two steps have gained under 0.03 eV.", "check_against_measurements": {"summary": "The calculated electron barriers were compared with 84 published values, for cleanly laid metals and a few silicides on 16 semiconductors, and their difference between two semiconductors under one contact was 0.42 eV off (root mean square), or 0.38 eV without two partly finished cases. Diamond, SiC, GaN and ZnO were then set aside, as their barriers had been 0.6 to 1.2 eV off in separate checks of changing the contact, and on the other eleven it was 0.30 eV off, against 0.58 eV for predicting none, with barriers that were 0.16 eV too low on average, and nearly 0.4 eV on ZnS, ZnTe and CdTe. The difference between two contacts on one III–V crystal was worse than predicting none, and so was that between two nitrides or other such compounds on Si or Ge. On Ge, counting a later comparison, six of the seven contacts that were calculated under 0.35 eV measure 0.49 to 0.60. The ordered alloys, InAs, GaSb, AlSb, AlP, BP, BAs, BeTe, CdSe, the polar faces of CdS, compound contacts on any of these but Si and Ge, hole barriers, interface energies and the effect of changing the face are unchecked.", "properties": {"electron barrier": {"bar": "missed, with an error in a change of 0.42 eV, against a bar of 0.40 and 1.50 for predicting no change, once two partly finished cases are counted", "least_change_taken_as_resolved": "0.45 eV"}}, "failed": {"a barrier's change between two contacts on one III–V crystal": "an error in a change of 0.22 eV, against a bar of 0.40 and 0.17 for predicting no change", "a barrier's change between two nitrides or other such compounds on Si or Ge": "an error in a change of 0.36 eV, against a bar of 0.40 and 0.26 for predicting no change"}}, "notes": ["every interface is clean and at 0 K; the search lets the outer 3 to 4 Å of each crystal mix, which for a reactive metal can take up most or all of the contact, as that may be only 11 Å thick", "the search is short and can miss the lowest arrangement, and the barriers have no image lowering or band bending", "the k-mesh is shifted to leave out the zone's centre, so states at a band's very edge aren't sampled; a negative barrier means that the Fermi level lies in the band, and its size is rough", "VASP supplied the band edges' small steps from the k-mesh to the true extrema, and the spin–orbit shift", "the two mixed elements' chemical potentials differ as the energies of formation of AlSb and GaSb do, or as nearly as the contact allows", "AlGaSb₂ is an ordered crystal, which stands for the alloy with equal parts", "a parent compound's calculated gap is 0.2 to 0.4 eV too narrow, so this crystal's is probably narrower than the real alloy's"], "caution": "Some of these results are doubtful; see the notes after them.", "electron_barrier_eV": 0.26, "hole_barrier_eV": 0.59, "hse06_band_gap_eV": 0.85, "interface_energy_J_per_m2": 0.31, "interface_energy_with_no_reservoir_J_per_m2": 1.0, "values_are": "means over the cells", "cells_without_a_result": 0, "barrier_standard_error_eV": 0.1, "barrier_standard_error_is": "from the 0.14 eV by which such a contact's cells usually scatter", "chemical_potentials_against_the_elements_eV": {"Al": -0.3, "Ga": -0.23, "Sb": -0.23, "Sc": -0.86, "Si": -0.51}, "cells": [{"contact_face": "(10-10)", "contact_strains_percent": [5.8, -2.2], "area_angstrom2": 76.0, "formula": "Al17Ga16Sb36Sc32Si47", "electron_barrier_eV": 0.29, "hole_barrier_eV": 0.56, "interface_energy_J_per_m2": 0.39, "k_mesh": [4, 2, 1], "largest_force_eV_per_angstrom": 0.099, "relaxation_settled": true, "thickest_mixed_layer_angstrom": 0.0, "contact_atoms": 79, "contact_atoms_over_3.6_angstrom_from_the_semiconductors": 63, "structure_from_the_learned_potential": {"lattice_angstrom": [[4.358, 4.358, 0.0], [-8.716, 8.716, 0.0], [-2.808, 2.825, 45.453]], "species": ["Sc", "Sc", "Sc", "Si", "Si", "Si", "Si", "Si", "Si", "Sc", "Sc", "Sc", "Si", "Sc", "Si", "Si", "Sb", "Sb", "Sb", "Sb", "Al", "Al", "Al", "Al", "Sb", "Sb", "Sb", "Sb", "Ga", "Ga", "Ga", "Ga", "Sb", "Sb", "Sb", "Sb", "Al", "Al", "Al", "Al", "Sb", "Sb", "Sb", "Sb", "Ga", "Ga", "Ga", "Ga", "Sb", "Sb", "Sb", "Sb", "Al", "Al", "Al", "Al", "Sb", "Sb", "Sb", "Sb", "Ga", "Ga", "Ga", "Ga", "Sb", "Sb", "Sb", "Sb", "Al", "Al", "Al", "Al", "Sb", "Sb", "Sb", "Sb", "Ga", "Ga", "Ga", "Ga", "Sb", "Sb", "Sb", "Sb", "Al", "Si", "Sc", "Sc", "Si", "Sc", "Sc", "Si", "Si", "Si", "Si", "Si", "Si", "Sc", "Sc", "Sc", "Sc", "Sc", "Sc", "Si", "Si", "Si", "Si", "Si", "Si", "Sc", "Sc", "Sc", "Si", "Si", "Si", "Si", "Si", "Si", "Si", "Si", "Si", "Sc", "Sc", "Sc", "Sc", "Sc", "Sc", "Si", "Si", "Si", "Si", "Si", "Si", "Sc", "Sc", "Sc", "Si", "Si", "Si", "Si", "Si", "Si", "Si", "Si", "Si", "Sc", "Sc", "Sc"], "cartesian_positions_angstrom": [[-2.009, 6.705, -16.673], [-4.927, 9.568, -16.579], [0.789, 3.814, -16.548], [0.896, 6.641, -16.48], [-2.139, 9.464, -16.263], [3.531, 3.635, -16.125], [0.908, 0.919, -16.023], [-4.805, 6.796, -15.898], [-1.897, 4.051, -15.922], [-4.315, 4.336, -14.67], [-2.905, 11.614, -14.636], [-1.476, 1.626, -14.662], [-0.333, 6.009, -14.635], [-6.438, 10.972, -14.058], [-4.394, 9.111, -13.837], [0.079, 3.946, -13.624], [-2.11, 8.747, -12.561], [-2.304, 4.283, -12.418], [-6.466, 8.734, -12.193], [2.254, 4.413, -12.137], [-2.186, 6.557, -10.911], [-2.159, 10.785, -10.794], [-2.237, 2.283, -10.667], [-6.501, 10.911, -10.629], [-4.326, 6.52, -9.284], [-0.083, 6.556, -9.232], [-4.292, 10.895, -9.191], [-0.02, 2.19, -9.196], [-0.003, 8.733, -7.691], [-4.353, 8.685, -7.694], [0.004, 0.006, -7.667], [-0.008, 4.38, -7.678], [-2.179, 8.716, -6.152], [-6.537, 8.716, -6.152], [2.179, 4.358, -6.152], [-2.179, 4.358, -6.152], [-2.179, 6.537, -4.608], [-2.179, 10.896, -4.608], [2.179, 2.179, -4.608], [2.179, 6.537, -4.608], [0.0, 6.537, -3.064], [-4.358, 6.537, -3.064], [-4.358, 10.896, -3.064], [0.0, 2.179, -3.064], [0.0, 8.716, -1.532], [-4.358, 8.716, -1.532], [0.0, 0.0, -1.532], [0.0, 4.358, -1.532], [-2.179, 8.716, 0.0], [-6.537, 8.716, 0.0], [2.179, 4.358, 0.0], [-2.179, 4.358, 0.0], [-2.179, 6.537, 1.544], [-2.179, 10.896, 1.544], [2.179, 2.179, 1.544], [2.179, 6.537, 1.544], [0.0, 6.537, 3.088], [-4.358, 6.537, 3.088], [-4.358, 10.896, 3.088], [0.0, 2.179, 3.088], [0.0, 8.716, 4.62], [-4.358, 8.716, 4.62], [0.0, 0.0, 4.62], [0.0, 4.358, 4.62], [-2.179, 8.716, 6.152], [-6.537, 8.716, 6.152], [2.179, 4.358, 6.152], [-2.179, 4.358, 6.152], [-2.18, 6.534, 7.698], [-2.151, 10.89, 7.676], [2.186, 2.184, 7.682], [2.137, 6.54, 7.689], [-0.02, 2.241, 9.186], [-4.331, 10.867, 9.196], [-4.354, 6.431, 9.252], [-0.024, 6.547, 9.283], [0.008, 0.031, 10.622], [-4.256, 8.646, 10.674], [-0.143, 4.363, 10.803], [0.006, 8.669, 10.928], [-6.494, 8.932, 12.109], [2.192, 4.425, 12.194], [-2.268, 8.524, 12.419], [-2.16, 4.401, 12.585], [-2.511, 10.967, 13.528], [-1.786, 2.13, 13.851], [0.091, 0.115, 14.043], [-4.859, 9.269, 14.641], [-4.782, 6.159, 14.677], [0.808, 3.573, 14.651], [-2.084, 6.534, 14.69], [-2.361, 8.996, 15.85], [0.368, 6.028, 15.914], [-5.515, 11.736, 16.007], [-7.172, 10.017, 16.128], [-1.323, 4.342, 16.285], [-4.103, 7.377, 16.505], [-6.986, 7.282, 16.562], [-1.238, 1.552, 16.6], [-4.081, 4.462, 16.678], [-1.941, 6.577, 18.175], [-4.886, 9.515, 18.139], [0.946, 3.692, 18.065], [0.908, 6.538, 18.187], [-2.002, 9.451, 18.187], [-4.908, 12.354, 18.205], [-1.801, 3.815, 18.611], [-4.724, 6.723, 18.702], [-7.621, 9.64, 18.532], [0.1, 8.629, 20.029], [-2.82, 11.555, 20.013], [3.008, 5.734, 20.002], [-0.161, 5.449, 20.024], [-3.084, 8.378, 20.021], [-6.01, 11.278, 20.009], [-1.797, 3.828, 21.346], [-4.713, 6.738, 21.363], [-7.624, 9.642, 21.342], [0.916, 6.541, 21.841], [-1.998, 9.456, 21.832], [-4.908, 12.357, 21.833], [-1.954, 6.589, 21.928], [-4.867, 9.498, 21.924], [0.949, 3.68, 21.928], [-4.133, 4.403, 23.538], [-7.047, 7.317, 23.535], [-1.232, 1.501, 23.537], [-1.271, 4.359, 23.628], [-4.182, 7.266, 23.627], [-7.091, 10.181, 23.626], [0.374, 5.997, 24.12], [-2.54, 8.905, 24.084], [-5.444, 11.824, 24.115], [-2.074, 6.449, 25.442], [-5.006, 9.369, 25.433], [0.82, 3.557, 25.464], [-2.352, 3.257, 25.452], [-5.266, 6.176, 25.434], [-8.183, 9.099, 25.449], [0.369, 6.007, 26.922], [-2.543, 8.899, 26.754], [-5.458, 11.819, 26.858], [-1.278, 4.367, 27.246], [-4.178, 7.264, 27.242], [-7.099, 10.171, 27.285], [-4.125, 4.383, 27.316], [-7.053, 7.316, 27.31], [-1.227, 1.496, 27.404]]}, "structure_relaxed_in_r2scan": {"lattice_angstrom": [[4.358, 4.358, 0.0], [-8.716, 8.716, 0.0], [-2.811, 2.872, 45.399]], "species": ["Sc", "Sc", "Sc", "Si", "Si", "Si", "Si", "Si", "Si", "Sc", "Sc", "Sc", "Si", "Sc", "Si", "Si", "Sb", "Sb", "Sb", "Sb", "Al", "Al", "Al", "Al", "Sb", "Sb", "Sb", "Sb", "Ga", "Ga", "Ga", "Ga", "Sb", "Sb", "Sb", "Sb", "Al", "Al", "Al", "Al", "Sb", "Sb", "Sb", "Sb", "Ga", "Ga", "Ga", "Ga", "Sb", "Sb", "Sb", "Sb", "Al", "Al", "Al", "Al", "Sb", "Sb", "Sb", "Sb", "Ga", "Ga", "Ga", "Ga", "Sb", "Sb", "Sb", "Sb", "Al", "Al", "Al", "Al", "Sb", "Sb", "Sb", "Sb", "Ga", "Ga", "Ga", "Ga", "Sb", "Sb", "Sb", "Sb", "Al", "Si", "Sc", "Sc", "Si", "Sc", "Sc", "Si", "Si", "Si", "Si", "Si", "Si", "Sc", "Sc", "Sc", "Sc", "Sc", "Sc", "Si", "Si", "Si", "Si", "Si", "Si", "Sc", "Sc", "Sc", "Si", "Si", "Si", "Si", "Si", "Si", "Si", "Si", "Si", "Sc", "Sc", "Sc", "Sc", "Sc", "Sc", "Si", "Si", "Si", "Si", "Si", "Si", "Sc", "Sc", "Sc", "Si", "Si", "Si", "Si", "Si", "Si", "Si", "Si", "Si", "Sc", "Sc", "Sc"], "cartesian_positions_angstrom": [[-1.977, 6.656, -16.709], [-4.924, 9.5, -16.593], [0.79, 3.822, -16.575], [0.898, 6.611, -16.479], [-2.164, 9.381, -16.243], [3.567, 3.59, -16.116], [0.914, 0.913, -16.017], [-4.839, 6.696, -16.022], [-1.9, 3.984, -15.949], [-4.308, 4.291, -14.662], [-2.912, 11.611, -14.608], [-1.457, 1.592, -14.677], [-0.317, 6.008, -14.613], [-6.414, 10.985, -14.045], [-4.378, 9.275, -13.739], [0.05, 3.927, -13.661], [-2.106, 8.769, -12.543], [-2.329, 4.288, -12.422], [-6.483, 8.764, -12.167], [2.208, 4.42, -12.138], [-2.173, 6.555, -10.914], [-2.144, 10.8, -10.784], [-2.244, 2.284, -10.671], [-6.519, 10.928, -10.629], [-4.312, 6.53, -9.266], [-0.083, 6.568, -9.213], [-4.301, 10.907, -9.194], [-0.028, 2.202, -9.183], [-0.0, 8.742, -7.687], [-4.351, 8.699, -7.698], [0.004, 0.01, -7.671], [-0.01, 4.387, -7.676], [-2.179, 8.716, -6.152], [-6.537, 8.716, -6.152], [2.179, 4.358, -6.152], [-2.179, 4.358, -6.152], [-2.179, 6.537, -4.608], [-2.179, 10.896, -4.608], [2.179, 2.179, -4.608], [2.179, 6.537, -4.608], [0.0, 6.537, -3.064], [-4.358, 6.537, -3.064], [-4.358, 10.896, -3.064], [0.0, 2.179, -3.064], [0.0, 8.716, -1.532], [-4.358, 8.716, -1.532], [0.0, 0.0, -1.532], [0.0, 4.358, -1.532], [-2.179, 8.716, 0.0], [-6.537, 8.716, 0.0], [2.179, 4.358, 0.0], [-2.179, 4.358, 0.0], [-2.179, 6.537, 1.544], [-2.179, 10.896, 1.544], [2.179, 2.179, 1.544], [2.179, 6.537, 1.544], [0.0, 6.537, 3.088], [-4.358, 6.537, 3.088], [-4.358, 10.896, 3.088], [0.0, 2.179, 3.088], [0.0, 8.716, 4.62], [-4.358, 8.716, 4.62], [0.0, 0.0, 4.62], [0.0, 4.358, 4.62], [-2.179, 8.716, 6.152], [-6.537, 8.716, 6.152], [2.179, 4.358, 6.152], [-2.179, 4.358, 6.152], [-2.165, 6.536, 7.709], [-2.139, 10.887, 7.686], [2.198, 2.181, 7.691], [2.159, 6.541, 7.704], [0.006, 2.231, 9.212], [-4.315, 10.855, 9.207], [-4.336, 6.43, 9.253], [-0.003, 6.571, 9.282], [0.032, 0.011, 10.637], [-4.234, 8.635, 10.69], [-0.121, 4.385, 10.798], [0.019, 8.684, 10.952], [-6.47, 8.874, 12.129], [2.23, 4.423, 12.195], [-2.238, 8.508, 12.438], [-2.115, 4.399, 12.59], [-2.54, 10.926, 13.612], [-1.626, 2.147, 13.797], [0.125, 0.128, 14.029], [-4.872, 9.261, 14.691], [-4.766, 6.187, 14.671], [0.794, 3.579, 14.652], [-2.122, 6.536, 14.707], [-2.43, 8.975, 15.95], [0.28, 6.008, 16.047], [-5.509, 11.737, 16.026], [-7.2, 10.048, 16.149], [-1.391, 4.325, 16.294], [-4.124, 7.364, 16.542], [-6.95, 7.282, 16.608], [-1.286, 1.56, 16.624], [-4.107, 4.509, 16.75], [-1.928, 6.578, 18.142], [-4.889, 9.529, 18.086], [0.923, 3.721, 18.006], [0.89, 6.552, 18.268], [-2.01, 9.447, 18.233], [-4.922, 12.367, 18.222], [-1.82, 3.832, 18.655], [-4.735, 6.73, 18.735], [-7.634, 9.648, 18.562], [0.053, 8.592, 20.051], [-2.871, 11.526, 20.007], [2.967, 5.719, 20.0], [-0.184, 5.451, 20.052], [-3.11, 8.368, 20.031], [-6.011, 11.287, 20.01], [-1.818, 3.834, 21.345], [-4.726, 6.737, 21.348], [-7.633, 9.649, 21.323], [0.91, 6.538, 21.856], [-2.008, 9.452, 21.827], [-4.919, 12.366, 21.827], [-1.955, 6.604, 21.974], [-4.859, 9.515, 21.95], [0.957, 3.698, 21.96], [-4.123, 4.418, 23.493], [-7.036, 7.324, 23.468], [-1.225, 1.52, 23.482], [-1.27, 4.36, 23.613], [-4.191, 7.268, 23.61], [-7.099, 10.184, 23.584], [0.37, 6.007, 24.119], [-2.546, 8.91, 24.084], [-5.448, 11.817, 24.094], [-2.112, 6.416, 25.423], [-5.045, 9.336, 25.392], [0.796, 3.532, 25.439], [-2.354, 3.266, 25.424], [-5.275, 6.169, 25.405], [-8.19, 9.091, 25.389], [0.368, 6.016, 26.863], [-2.548, 8.912, 26.706], [-5.452, 11.824, 26.794], [-1.271, 4.373, 27.197], [-4.188, 7.278, 27.186], [-7.091, 10.174, 27.166], [-4.108, 4.392, 27.342], [-7.061, 7.349, 27.315], [-1.21, 1.495, 27.432]]}}, {"contact_face": "(0001)", "contact_strains_percent": [-2.2, -5.9], "area_angstrom2": 95.0, "formula": "Al20Ga20Sb45Sc39Si45", "electron_barrier_eV": 0.22, "hole_barrier_eV": 0.62, "interface_energy_J_per_m2": 0.22, "k_mesh": [4, 2, 1], "largest_force_eV_per_angstrom": 0.07, "relaxation_settled": true, "thickest_mixed_layer_angstrom": 0.6, "contact_atoms": 84, "contact_atoms_over_3.6_angstrom_from_the_semiconductors": 62, "structure_from_the_learned_potential": {"lattice_angstrom": [[4.358, 4.358, 0.0], [-13.075, 8.716, 0.0], [-7.319, 2.884, 41.003]], "species": ["Si", "Si", "Si", "Si", "Si", "Si", "Si", "Si", "Si", "Si", "Si", "Si", "Si", "Si", "Si", "Sc", "Sc", "Sc", "Sc", "Sc", "Sc", "Sc", "Sc", "Sc", "Sb", "Sb", "Sb", "Sb", "Sb", "Al", "Sc", "Al", "Al", "Al", "Al", "Sb", "Sb", "Sb", "Sb", "Sb", "Ga", "Ga", "Ga", "Ga", "Ga", "Sb", "Sb", "Sb", "Sb", "Sb", "Al", "Al", "Al", "Al", "Al", "Sb", "Sb", "Sb", "Sb", "Sb", "Ga", "Ga", "Ga", "Ga", "Ga", "Sb", "Sb", "Sb", "Sb", "Sb", "Al", "Al", "Al", "Al", "Al", "Sb", "Sb", "Sb", "Sb", "Sb", "Ga", "Ga", "Ga", "Ga", "Ga", "Sb", "Sb", "Sb", "Sb", "Sb", "Al", "Al", "Al", "Al", "Al", "Sb", "Sb", "Sb", "Sb", "Sb", "Ga", "Ga", "Ga", "Sc", "Sc", "Ga", "Ga", "Sc", "Sb", "Sb", "Sb", "Sb", "Sb", "Sc", "Sc", "Sc", "Sc", "Si", "Sc", "Sc", "Sc", "Sc", "Si", "Si", "Si", "Si", "Si", "Si", "Si", "Si", "Si", "Si", "Si", "Si", "Si", "Si", "Sc", "Sc", "Sc", "Sc", "Sc", "Sc", "Sc", "Sc", "Sc", "Si", "Si", "Si", "Si", "Si", "Si", "Si", "Si", "Si", "Si", "Si", "Si", "Si", "Si", "Si", "Sc", "Sc", "Sc", "Sc", "Sc", "Sc", "Sc", "Sc", "Sc"], "cartesian_positions_angstrom": [[-4.837, 3.565, -16.548], [-2.808, 7.947, -16.531], [-1.379, 4.489, -16.525], [0.527, 5.827, -16.508], [-1.308, 2.142, -16.482], [-3.464, 5.455, -16.508], [-6.276, 9.336, -16.444], [1.014, 2.119, -16.423], [-9.295, 6.896, -16.41], [-5.284, 7.263, -16.451], [2.348, 4.04, -16.416], [-8.629, 11.753, -16.385], [-7.188, 5.912, -16.452], [-8.614, 9.425, -16.368], [-11.069, 8.736, -16.379], [-2.909, 3.204, -14.708], [-1.713, 6.448, -14.619], [-4.287, 8.936, -14.533], [-7.611, 7.809, -14.538], [-5.29, 5.346, -14.519], [-0.22, 0.605, -14.476], [-10.21, 10.606, -14.441], [-6.804, 11.1, -14.418], [0.331, 3.986, -14.463], [-10.894, 8.748, -12.335], [-6.197, 8.84, -12.305], [-2.074, 4.554, -12.305], [2.236, 4.296, -12.283], [-2.248, 8.475, -12.268], [-0.461, 2.233, -12.073], [0.3, 6.558, -11.945], [-6.533, 6.516, -10.943], [-6.478, 10.955, -10.744], [-10.756, 10.881, -10.634], [-2.244, 6.534, -10.387], [-0.008, 2.188, -9.346], [-8.641, 6.568, -9.27], [-4.525, 6.51, -9.166], [-8.593, 10.874, -9.172], [0.139, 6.542, -9.152], [-8.699, 8.693, -7.666], [-4.374, 4.345, -7.637], [-4.363, 8.747, -7.701], [-0.005, 0.029, -7.732], [-0.004, 4.321, -7.717], [-10.896, 8.716, -6.152], [-6.537, 4.358, -6.152], [-6.537, 8.716, -6.152], [2.179, 4.358, -6.152], [-2.179, 4.358, -6.152], [-6.537, 10.896, -4.608], [-2.179, 6.537, -4.608], [-6.537, 6.537, -4.608], [-10.896, 10.896, -4.608], [-2.179, 2.179, -4.608], [-8.716, 6.537, -3.064], [0.0, 6.537, -3.064], [-4.358, 6.537, -3.064], [-8.716, 10.896, -3.064], [0.0, 2.179, -3.064], [-8.716, 8.716, -1.532], [-4.358, 4.358, -1.532], [-4.358, 8.716, -1.532], [0.0, 0.0, -1.532], [0.0, 4.358, -1.532], [-10.896, 8.716, 0.0], [-6.537, 4.358, 0.0], [-6.537, 8.716, 0.0], [2.179, 4.358, 0.0], [-2.179, 4.358, 0.0], [-6.537, 10.896, 1.544], [-2.179, 6.537, 1.544], [-6.537, 6.537, 1.544], [-10.896, 10.896, 1.544], [-2.179, 2.179, 1.544], [-8.716, 6.537, 3.088], [0.0, 6.537, 3.088], [-4.358, 6.537, 3.088], [-8.716, 10.896, 3.088], [0.0, 2.179, 3.088], [-8.716, 8.716, 4.62], [-4.358, 4.358, 4.62], [-4.358, 8.716, 4.62], [0.0, 0.0, 4.62], [0.0, 4.358, 4.62], [-10.896, 8.716, 6.152], [-6.537, 4.358, 6.152], [-6.537, 8.716, 6.152], [2.179, 4.358, 6.152], [-2.179, 4.358, 6.152], [-6.456, 10.867, 7.681], [-2.216, 6.534, 7.663], [-6.534, 6.527, 7.723], [-10.98, 10.921, 7.676], [-2.16, 2.195, 7.704], [-8.722, 10.892, 9.066], [-0.018, 6.331, 9.148], [-4.36, 6.764, 9.24], [0.001, 2.452, 9.333], [-8.714, 6.254, 9.344], [-4.464, 4.352, 10.356], [0.126, 0.149, 10.507], [-8.826, 8.571, 10.495], [0.144, 6.3, 11.969], [-8.687, 10.899, 12.045], [0.002, 2.859, 12.103], [-4.359, 10.131, 12.091], [-4.374, 6.682, 12.141], [-2.372, 4.363, 12.323], [-6.793, 8.562, 12.298], [2.463, 4.516, 12.351], [-10.889, 8.735, 12.466], [-1.95, 8.424, 12.541], [-7.014, 6.501, 14.407], [1.561, 2.717, 14.445], [-5.882, 10.329, 14.53], [-1.768, 2.256, 14.556], [-4.328, 7.304, 14.713], [-1.477, 5.843, 14.69], [-4.374, 4.418, 14.739], [-8.924, 9.19, 14.721], [-8.484, 12.538, 14.746], [-4.054, 9.118, 16.436], [-0.152, 3.898, 16.351], [-6.708, 8.451, 16.51], [0.634, 6.359, 16.476], [2.526, 4.574, 16.473], [-8.771, 7.197, 16.555], [-6.033, 5.482, 16.637], [0.245, 1.486, 16.533], [-10.82, 8.454, 16.552], [-3.431, 6.283, 16.668], [-9.971, 10.922, 16.599], [-7.624, 10.688, 16.606], [-2.5, 4.058, 16.635], [-1.404, 7.522, 16.731], [-8.387, 12.597, 18.478], [-6.91, 6.815, 18.713], [-1.022, 5.446, 18.536], [-9.066, 9.227, 18.544], [-3.192, 7.9, 18.764], [-1.812, 2.087, 18.521], [1.391, 3.125, 18.555], [-5.777, 10.247, 18.55], [-4.39, 4.615, 18.649], [2.909, 4.476, 20.512], [-8.731, 7.386, 20.587], [-2.868, 5.901, 20.605], [-7.761, 10.793, 20.508], [-6.269, 4.997, 20.659], [-0.513, 3.538, 20.533], [-6.779, 8.714, 20.61], [-0.962, 7.256, 20.641], [0.475, 1.443, 20.53], [-10.088, 10.867, 20.535], [-4.247, 9.436, 20.65], [-2.838, 3.57, 20.612], [0.835, 5.449, 20.545], [-10.818, 8.369, 20.506], [-4.948, 6.929, 20.613], [-8.349, 12.634, 22.516], [-6.858, 6.813, 22.568], [-1.054, 5.342, 22.599], [-9.083, 9.296, 22.516], [-3.215, 7.812, 22.603], [-1.812, 2.012, 22.581], [1.389, 3.174, 22.543], [-5.865, 10.449, 22.552], [-4.372, 4.622, 22.627]]}, "structure_relaxed_in_r2scan": {"lattice_angstrom": [[4.358, 4.358, 0.0], [-13.075, 8.716, 0.0], [-7.314, 2.892, 41.008]], "species": ["Si", "Si", "Si", "Si", "Si", "Si", "Si", "Si", "Si", "Si", "Si", "Si", "Si", "Si", "Si", "Sc", "Sc", "Sc", "Sc", "Sc", "Sc", "Sc", "Sc", "Sc", "Sb", "Sb", "Sb", "Sb", "Sb", "Al", "Sc", "Al", "Al", "Al", "Al", "Sb", "Sb", "Sb", "Sb", "Sb", "Ga", "Ga", "Ga", "Ga", "Ga", "Sb", "Sb", "Sb", "Sb", "Sb", "Al", "Al", "Al", "Al", "Al", "Sb", "Sb", "Sb", "Sb", "Sb", "Ga", "Ga", "Ga", "Ga", "Ga", "Sb", "Sb", "Sb", "Sb", "Sb", "Al", "Al", "Al", "Al", "Al", "Sb", "Sb", "Sb", "Sb", "Sb", "Ga", "Ga", "Ga", "Ga", "Ga", "Sb", "Sb", "Sb", "Sb", "Sb", "Al", "Al", "Al", "Al", "Al", "Sb", "Sb", "Sb", "Sb", "Sb", "Ga", "Ga", "Ga", "Sc", "Sc", "Ga", "Ga", "Sc", "Sb", "Sb", "Sb", "Sb", "Sb", "Sc", "Sc", "Sc", "Sc", "Si", "Sc", "Sc", "Sc", "Sc", "Si", "Si", "Si", "Si", "Si", "Si", "Si", "Si", "Si", "Si", "Si", "Si", "Si", "Si", "Sc", "Sc", "Sc", "Sc", "Sc", "Sc", "Sc", "Sc", "Sc", "Si", "Si", "Si", "Si", "Si", "Si", "Si", "Si", "Si", "Si", "Si", "Si", "Si", "Si", "Si", "Sc", "Sc", "Sc", "Sc", "Sc", "Sc", "Sc", "Sc", "Sc"], "cartesian_positions_angstrom": [[-4.849, 3.558, -16.549], [-2.816, 7.942, -16.514], [-1.381, 4.48, -16.511], [0.528, 5.831, -16.512], [-1.312, 2.145, -16.476], [-3.463, 5.469, -16.508], [-6.284, 9.34, -16.424], [1.005, 2.121, -16.395], [-9.29, 6.903, -16.408], [-5.278, 7.266, -16.442], [2.346, 4.052, -16.424], [-8.642, 11.745, -16.363], [-7.186, 5.902, -16.452], [-8.615, 9.41, -16.37], [-11.072, 8.737, -16.38], [-2.941, 3.242, -14.723], [-1.682, 6.443, -14.628], [-4.294, 8.958, -14.554], [-7.589, 7.79, -14.561], [-5.323, 5.309, -14.538], [-0.247, 0.597, -14.494], [-10.203, 10.57, -14.451], [-6.809, 11.106, -14.44], [0.33, 3.978, -14.476], [-10.905, 8.735, -12.316], [-6.258, 8.857, -12.312], [-2.071, 4.525, -12.298], [2.231, 4.288, -12.275], [-2.284, 8.498, -12.258], [-0.407, 2.233, -12.092], [0.301, 6.541, -11.962], [-6.516, 6.527, -10.916], [-6.456, 10.961, -10.735], [-10.729, 10.869, -10.651], [-2.25, 6.524, -10.43], [0.03, 2.179, -9.346], [-8.631, 6.57, -9.253], [-4.5, 6.518, -9.146], [-8.58, 10.874, -9.162], [0.132, 6.546, -9.147], [-8.697, 8.701, -7.664], [-4.377, 4.338, -7.638], [-4.362, 8.757, -7.691], [0.002, 0.026, -7.729], [-0.003, 4.321, -7.724], [-10.896, 8.716, -6.152], [-6.537, 4.358, -6.152], [-6.537, 8.716, -6.152], [2.179, 4.358, -6.152], [-2.179, 4.358, -6.152], [-6.537, 10.896, -4.608], [-2.179, 6.537, -4.608], [-6.537, 6.537, -4.608], [-10.896, 10.896, -4.608], [-2.179, 2.179, -4.608], [-8.716, 6.537, -3.064], [0.0, 6.537, -3.064], [-4.358, 6.537, -3.064], [-8.716, 10.896, -3.064], [0.0, 2.179, -3.064], [-8.716, 8.716, -1.532], [-4.358, 4.358, -1.532], [-4.358, 8.716, -1.532], [0.0, 0.0, -1.532], [0.0, 4.358, -1.532], [-10.896, 8.716, 0.0], [-6.537, 4.358, 0.0], [-6.537, 8.716, 0.0], [2.179, 4.358, 0.0], [-2.179, 4.358, 0.0], [-6.537, 10.896, 1.544], [-2.179, 6.537, 1.544], [-6.537, 6.537, 1.544], [-10.896, 10.896, 1.544], [-2.179, 2.179, 1.544], [-8.716, 6.537, 3.088], [0.0, 6.537, 3.088], [-4.358, 6.537, 3.088], [-8.716, 10.896, 3.088], [0.0, 2.179, 3.088], [-8.716, 8.716, 4.62], [-4.358, 4.358, 4.62], [-4.358, 8.716, 4.62], [0.0, 0.0, 4.62], [0.0, 4.358, 4.62], [-10.896, 8.716, 6.152], [-6.537, 4.358, 6.152], [-6.537, 8.716, 6.152], [2.179, 4.358, 6.152], [-2.179, 4.358, 6.152], [-6.443, 10.872, 7.682], [-2.221, 6.535, 7.681], [-6.532, 6.531, 7.734], [-10.99, 10.911, 7.67], [-2.156, 2.186, 7.709], [-8.724, 10.865, 9.015], [-0.012, 6.335, 9.147], [-4.364, 6.771, 9.257], [0.002, 2.418, 9.332], [-8.708, 6.274, 9.347], [-4.499, 4.354, 10.367], [0.1, 0.081, 10.461], [-8.821, 8.618, 10.471], [0.114, 6.307, 11.983], [-8.713, 10.921, 12.086], [0.007, 2.774, 12.142], [-4.356, 10.208, 12.12], [-4.375, 6.67, 12.194], [-2.348, 4.346, 12.303], [-6.794, 8.549, 12.318], [2.441, 4.563, 12.351], [-10.878, 8.695, 12.483], [-1.993, 8.414, 12.543], [-7.006, 6.53, 14.438], [1.535, 2.818, 14.503], [-5.862, 10.292, 14.573], [-1.774, 2.255, 14.608], [-4.395, 7.287, 14.757], [-1.465, 5.81, 14.71], [-4.387, 4.386, 14.736], [-8.919, 9.212, 14.739], [-8.505, 12.548, 14.752], [-4.042, 9.126, 16.457], [-0.175, 3.878, 16.404], [-6.721, 8.491, 16.537], [0.629, 6.334, 16.514], [2.532, 4.576, 16.494], [-8.754, 7.208, 16.517], [-6.025, 5.437, 16.633], [0.262, 1.489, 16.528], [-10.809, 8.457, 16.555], [-3.429, 6.256, 16.684], [-9.978, 10.935, 16.598], [-7.634, 10.72, 16.579], [-2.515, 4.037, 16.622], [-1.417, 7.486, 16.722], [-8.409, 12.595, 18.478], [-6.893, 6.811, 18.704], [-1.054, 5.446, 18.541], [-9.02, 9.238, 18.532], [-3.181, 7.893, 18.778], [-1.793, 2.103, 18.517], [1.389, 3.137, 18.563], [-5.784, 10.311, 18.532], [-4.377, 4.599, 18.641], [2.914, 4.472, 20.523], [-8.721, 7.388, 20.576], [-2.874, 5.887, 20.617], [-7.765, 10.811, 20.505], [-6.28, 5.004, 20.657], [-0.534, 3.55, 20.541], [-6.766, 8.731, 20.609], [-0.971, 7.263, 20.663], [0.476, 1.458, 20.537], [-10.089, 10.859, 20.532], [-4.262, 9.431, 20.654], [-2.857, 3.553, 20.64], [0.836, 5.455, 20.562], [-10.807, 8.395, 20.512], [-4.945, 6.938, 20.628], [-8.354, 12.63, 22.53], [-6.89, 6.793, 22.578], [-1.075, 5.327, 22.626], [-9.056, 9.297, 22.522], [-3.187, 7.81, 22.614], [-1.789, 2.014, 22.605], [1.393, 3.204, 22.545], [-5.865, 10.483, 22.559], [-4.387, 4.655, 22.65]]}}], "notes_on_the_results": {"notes": ["in cell 2 the two interfaces together are rich in the semiconductor's anions, as the search could choose among a face's endings and add atoms; a real contact with fewer to draw on could have another barrier", "the search could add or remove atoms at the chemical potentials given, as if from a reservoir, and the interface energy includes what that gained; had the two crystals been their only source, with pure elements left over or the alloy's proportions shifted, the same cells would give 1.00 J/m², or less if those elements reacted in turn", "along (001) this ordered alloy is a stack of pure planes, and the search tried only three of each face's four endings, so which parent compound's layer meets the contact, and a surplus of up to a plane, may come from that limit or from only a slight preference"]}, "run_times": ["structure search with the learned potential PET-MAD, 2 runs (148 to 169 atoms): 1,430 to 1,602 s each on 16 vCPUs (AMD EPYC).", "r²SCAN relaxation in our DFT code, 2 runs (148 to 169 atoms): 143 to 255 s each on 16 vCPUs (AMD EPYC).", "r²SCAN single point in our DFT code (148 atoms): 911 s on 16 vCPUs (Intel Xeon).", "r²SCAN single point in our DFT code (169 atoms): 233 s on 16 vCPUs (Intel Xeon)."]}